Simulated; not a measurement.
{"material": "Ca₅Si₃ on c-BN(110)", "family": "contacts to nitride semiconductors", "design": {"semiconductor": "c-BN", "face": "(110)", "contact": "Ca5Si3"}, "name": "Ca₅Si₃ on c-BN(110)", "semiconductor": "c-BN", "semiconductor_face": "(110)", "contact": "Ca5Si3", "contact_structure": "relaxed from COD 1525743", "contact_space_group": "I4/mcm", "spin": "none, so any magnetic order is left out", "terminating_element": null, "segregated_element": null, "method": "Periodic cells of alternating semiconductor and contact, each with two interfaces and its own orientation of the contact, which takes the strain. The learned potential PET-MAD chose each cell's endings and arrangement. Our DFT code then relaxed all but the semiconductor's middle in r²SCAN (PAW, 480 eV). A barrier joins r²SCAN's Fermi level to the bulk's HSE06 band edges through the electrostatic potential in that middle, with spin–orbit coupling in the valence edge. It and the interface energy are means of the cell's two interfaces. The interface energy is against the bulk semiconductor and the strained contact, whose strain energy is the learned potential's, at the chemical potentials given, which are in the middle of any range that is left free, and against the pure element for any added atoms. That with no reservoir has each cell at the potentials that favour it least, of those that the two crystals allow. A relaxation has settled once its forces are under 0.12 eV/Å and the next step promises under 0.03 eV, or once they are under 0.35 eV/Å and two steps have gained under 0.03 eV.", "check_against_measurements": {"summary": "This method failed its comparison with measurements on such contacts. Against published electron barriers of 13 contacts on GaN and AlN, it was 1.16 eV off (root mean square), though studies of n-type and p-type layers differ by more than that among themselves. Within one study, the difference between two contacts was 1.00 eV off, which is worse than the 0.42 eV of predicting none. AlGaN₂, BN, most compounds and interface energies are unchecked. That comparison came before the search was made to favour stoichiometric faces, and a rerun of most of its cases was still worse than predicting none. The calculated gaps of GaN and AlN are 3.15 and 5.61 eV, against a measured 3.43 (Liu et al., MRS Proceedings) and 6.02 (Physical Review B 82, 075208, 2010). So these values are this method's, and aren't known to be a real contact's.", "properties": {}}, "notes": ["with one cell, the barrier is that of the arrangement found, and another search could give a different one", "every interface is clean and at 0 K; the search lets the outer 3 to 4 Å of each crystal mix, which for a reactive metal can take up most or all of the contact, as that may be only 11 Å thick", "the search is short and can miss the lowest arrangement, and the barriers have no image lowering or band bending", "the k-mesh is shifted to leave out the zone's centre, so states at a band's very edge aren't sampled; a negative barrier means that the Fermi level lies in the band, and its size is rough", "VASP supplied the band edges' small steps from the k-mesh to the true extrema, and the spin–orbit shift", "in choosing the cells, any more or less N than a stoichiometric face has was priced at whichever end of the semiconductor's range of chemical potentials favours it least"], "electron_barrier_eV": 1.96, "hole_barrier_eV": 3.83, "hse06_band_gap_eV": 5.78, "interface_energy_J_per_m2": 2.19, "interface_energy_with_no_reservoir_J_per_m2": 2.83, "values_are": "means over the cells", "cells_without_a_result": 0, "barrier_standard_error_eV": 0.27, "barrier_standard_error_is": "from the 0.27 eV by which such a contact's cells usually scatter", "chemical_potentials_against_the_elements_eV": {"B": -1.32, "N": -1.32, "Ca": -0.45, "Si": -0.75}, "cells": [{"contact_face": "(001)", "contact_strains_percent": [0.2, -5.5], "area_angstrom2": 55.4, "formula": "B90Ca24N92Si12", "electron_barrier_eV": 1.96, "hole_barrier_eV": 3.83, "interface_energy_J_per_m2": 2.19, "rough_electron_barriers_at_the_semiconductors_upper_and_lower_faces_from_the_field_in_its_middle_eV": [2.01, 1.9], "k_mesh": [4, 4, 1], "largest_force_eV_per_angstrom": 0.297, "relaxation_settled": true, "thickest_mixed_layer_angstrom": 0.0, "contact_atoms": 36, "contact_atoms_over_3.6_angstrom_from_the_semiconductors": 27, "structure_from_the_learned_potential": {"lattice_angstrom": [[0.0, 7.227, 0.0], [-7.665, 0.0, 0.0], [-3.801, 0.128, 37.505]], "species": ["Ca", "Ca", "Ca", "Ca", "Si", "Si", "Ca", "Ca", "Ca", "Ca", "N", "B", "N", "N", "N", "N", "N", "N", "B", "B", "B", "B", "B", "N", "N", "N", "N", "B", "B", "B", "B", "N", "B", "N", "B", "B", "N", "N", "N", "N", "N", "N", "B", "B", "B", "B", "B", "N", "N", "N", "N", "B", "B", "N", "N", "B", "B", "B", "B", "N", "N", "N", "N", "N", "N", "B", "B", "B", "B", "B", "B", "N", "N", "N", "N", "N", "N", "B", "B", "B", "B", "B", "B", "N", "N", "N", "N", "N", "N", "B", "B", "B", "B", "B", "B", "N", "N", "N", "N", "N", "N", "B", "B", "B", "B", "B", "B", "N", "N", "N", "N", "N", "N", "B", "B", "B", "B", "B", "B", "N", "N", "N", "N", "N", "N", "B", "B", "B", "B", "B", "B", "B", "B", "B", "B", "B", "N", "N", "N", "N", "N", "N", "B", "B", "N", "N", "B", "B", "N", "N", "N", "B", "B", "B", "N", "B", "B", "B", "B", "B", "N", "N", "N", "N", "N", "N", "B", "B", "B", "N", "B", "N", "B", "B", "N", "B", "N", "N", "N", "B", "B", "B", "B", "B", "N", "N", "N", "N", "N", "N", "B", "N", "Ca", "Ca", "Ca", "Ca", "Ca", "Si", "Si", "Si", "Si", "Ca", "Ca", "Ca", "Ca", "Ca", "Si", "Si", "Ca", "Ca", "Ca", "Ca", "Si", "Si", "Si", "Si", "Ca", "Ca"], "cartesian_positions_angstrom": [[-6.259, 5.574, -13.959], [-5.191, 1.939, -13.946], [-1.409, 0.924, -13.962], [-2.476, 4.562, -13.923], [-0.027, 3.256, -12.325], [-3.85, 6.865, -12.253], [-6.067, 1.227, -10.653], [-1.641, 5.283, -10.54], [-5.923, 5.196, -10.504], [-1.88, 1.367, -10.562], [0.003, 6.807, -10.038], [0.003, 0.114, -8.645], [-1.289, 4.373, -8.342], [-3.84, 4.423, -8.343], [-3.818, 0.859, -8.309], [-6.374, 4.38, -8.334], [-6.347, 0.902, -8.31], [-1.313, 0.903, -8.312], [-5.101, 0.202, -8.061], [0.003, 3.737, -8.046], [-2.549, 0.188, -8.052], [-2.57, 3.746, -8.037], [-5.1, 3.741, -8.029], [0.001, 6.267, -7.092], [-5.111, 6.286, -7.083], [-2.547, 6.28, -7.08], [0.003, 2.662, -7.032], [-6.412, 5.426, -7.028], [-3.83, 5.419, -7.032], [-1.272, 1.772, -7.029], [-6.39, 1.769, -7.028], [-5.105, 2.668, -7.017], [-1.25, 5.421, -7.027], [-2.558, 2.676, -7.016], [-3.828, 1.812, -6.988], [-7.66, 7.194, -5.784], [-6.386, 4.51, -5.754], [-3.836, 4.518, -5.752], [-1.269, 0.885, -5.752], [-6.388, 0.884, -5.752], [-1.279, 4.511, -5.75], [-3.831, 0.891, -5.741], [-7.665, 3.614, -5.708], [-5.116, -0.004, -5.704], [-2.543, -0.0, -5.707], [-2.552, 3.617, -5.696], [-5.114, 3.612, -5.696], [-7.665, 6.323, -4.486], [-0.001, 2.706, -4.474], [-2.552, 6.32, -4.474], [-5.111, 2.701, -4.467], [-6.392, 1.797, -4.459], [-6.394, 5.42, -4.458], [-2.55, 2.702, -4.467], [-5.112, 6.314, -4.471], [-1.27, 1.796, -4.46], [-1.27, 5.422, -4.456], [-3.83, 5.422, -4.451], [-3.83, 1.809, -4.441], [-1.278, 4.517, -3.194], [-1.278, 0.903, -3.194], [-6.387, 4.517, -3.194], [-6.387, 0.903, -3.194], [-3.832, 4.517, -3.194], [-3.832, 0.903, -3.194], [0.0, 0.0, -3.194], [0.0, 3.613, -3.194], [-5.11, 0.0, -3.194], [-5.11, 3.613, -3.194], [-2.555, 0.0, -3.194], [-2.555, 3.613, -3.194], [0.0, 6.323, -1.916], [0.0, 2.71, -1.916], [-5.11, 6.323, -1.916], [-5.11, 2.71, -1.916], [-2.555, 6.323, -1.916], [-2.555, 2.71, -1.916], [-6.387, 1.807, -1.916], [-6.387, 5.42, -1.916], [-3.832, 1.807, -1.916], [-3.832, 5.42, -1.916], [-1.278, 1.807, -1.916], [-1.278, 5.42, -1.916], [-6.387, 0.903, -0.639], [-6.387, 4.517, -0.639], [-3.832, 0.903, -0.639], [-3.832, 4.517, -0.639], [-1.278, 0.903, -0.639], [-1.278, 4.517, -0.639], [-5.11, 3.613, -0.639], [-5.11, 7.227, -0.639], [-2.555, 3.613, -0.639], [-2.555, 7.227, -0.639], [0.0, 3.613, -0.639], [0.0, 7.227, -0.639], [-5.11, 2.71, 0.639], [-5.11, 6.323, 0.639], [-2.555, 2.71, 0.639], [-2.555, 6.323, 0.639], [-7.665, 2.71, 0.639], [-7.665, 6.323, 0.639], [-3.832, 5.42, 0.639], [-3.832, 1.807, 0.639], [-1.278, 5.42, 0.639], [-1.278, 1.807, 0.639], [-6.387, 5.42, 0.639], [-6.387, 1.807, 0.639], [-3.832, 4.517, 1.916], [-3.832, 0.903, 1.916], [-1.278, 4.517, 1.916], [-1.278, 0.903, 1.916], [-6.387, 4.517, 1.916], [-6.387, 0.903, 1.916], [-2.555, 0.0, 1.916], [-2.555, 3.613, 1.916], [0.0, 0.0, 1.916], [0.0, 3.613, 1.916], [-5.11, 0.0, 1.916], [-5.11, 3.613, 1.916], [-2.555, 6.323, 3.194], [-2.555, 2.71, 3.194], [0.0, 6.323, 3.194], [0.0, 2.71, 3.194], [-5.11, 6.323, 3.194], [-5.11, 2.71, 3.194], [-1.278, 1.807, 3.194], [-1.278, 5.42, 3.194], [-6.387, 1.807, 3.194], [-6.387, 5.42, 3.194], [-3.832, 1.807, 3.194], [-3.832, 5.42, 3.194], [-2.558, 0.002, 4.453], [-2.556, 3.615, 4.455], [-0.002, 3.612, 4.46], [-5.109, 0.0, 4.455], [-5.114, 3.617, 4.457], [-3.836, 0.906, 4.466], [-1.278, 0.898, 4.47], [-3.834, 4.518, 4.469], [-6.392, 4.518, 4.47], [-1.28, 4.516, 4.468], [-6.385, 0.904, 4.474], [0.004, -0.005, 4.47], [-3.835, 1.8, 5.726], [-2.555, 6.322, 5.747], [-2.558, 2.698, 5.743], [-3.834, 5.423, 5.728], [-6.396, 5.42, 5.729], [-0.004, 2.693, 5.746], [-5.113, 2.701, 5.746], [-5.117, 6.316, 5.749], [-1.272, 5.422, 5.727], [-1.277, 1.792, 5.733], [-6.393, 1.796, 5.737], [-0.0, 6.317, 5.766], [-2.563, 3.618, 6.966], [-0.001, 3.603, 6.976], [-5.119, -0.0, 6.979], [-2.551, -0.007, 6.984], [-5.106, 3.609, 6.978], [-3.834, 0.884, 7.027], [-1.282, 4.498, 7.015], [-6.38, 4.498, 7.029], [-3.841, 4.514, 7.027], [-6.391, 0.882, 7.028], [-1.279, 0.879, 7.026], [-0.001, 7.193, 7.059], [-3.833, 1.798, 8.284], [-6.415, 5.437, 8.29], [-2.568, 2.674, 8.292], [-1.253, 5.427, 8.293], [0.003, 2.663, 8.309], [-6.392, 1.772, 8.299], [-1.274, 1.776, 8.304], [-5.104, 2.673, 8.301], [-3.835, 5.422, 8.298], [-2.552, 6.279, 8.339], [-7.664, 6.264, 8.352], [-5.119, 6.284, 8.355], [-2.541, 0.182, 9.295], [-2.571, 3.754, 9.302], [-7.659, 3.736, 9.32], [-5.109, 0.204, 9.328], [-5.113, 3.735, 9.329], [-1.284, 4.385, 9.58], [-1.319, 0.907, 9.592], [-3.815, 0.822, 9.619], [-6.343, 0.918, 9.598], [-3.846, 4.422, 9.624], [-6.384, 4.359, 9.679], [-7.668, 0.164, 9.98], [-7.639, 6.918, 11.38], [-5.406, 5.684, 11.634], [-6.401, 1.951, 11.766], [-2.295, 1.027, 11.827], [-1.173, 4.914, 11.862], [-7.6, 7.009, 13.736], [-4.66, 0.614, 13.824], [-2.99, 6.166, 13.872], [-0.869, 2.628, 13.897], [-6.698, 4.154, 13.905], [-3.806, 3.4, 14.091], [-6.288, 2.061, 16.023], [-1.318, 4.732, 16.017], [-2.389, 1.042, 16.003], [-5.203, 5.753, 16.027], [-3.802, 3.372, 17.601], [-7.633, 7.004, 17.691], [-6.243, 4.656, 19.276], [-5.16, 1.078, 19.286], [-2.444, 5.677, 19.284], [-1.371, 2.096, 19.28], [-0.849, 4.181, 21.432], [-4.682, 6.18, 21.427], [-6.759, 2.576, 21.433], [-2.93, 0.569, 21.425], [-3.807, 3.379, 21.49], [-7.633, 6.991, 21.354]]}, "structure_relaxed_in_r2scan": {"lattice_angstrom": [[0.0, 7.227, 0.0], [-7.665, 0.0, 0.0], [-3.759, 0.195, 37.463]], "species": ["Ca", "Ca", "Ca", "Ca", "Si", "Si", "Ca", "Ca", "Ca", "Ca", "N", "B", "N", "N", "N", "N", "N", "N", "B", "B", "B", "B", "B", "N", "N", "N", "N", "B", "B", "B", "B", "N", "B", "N", "B", "B", "N", "N", "N", "N", "N", "N", "B", "B", "B", "B", "B", "N", "N", "N", "N", "B", "B", "N", "N", "B", "B", "B", "B", "N", "N", "N", "N", "N", "N", "B", "B", "B", "B", "B", "B", "N", "N", "N", "N", "N", "N", "B", "B", "B", "B", "B", "B", "N", "N", "N", "N", "N", "N", "B", "B", "B", "B", "B", "B", "N", "N", "N", "N", "N", "N", "B", "B", "B", "B", "B", "B", "N", "N", "N", "N", "N", "N", "B", "B", "B", "B", "B", "B", "N", "N", "N", "N", "N", "N", "B", "B", "B", "B", "B", "B", "B", "B", "B", "B", "B", "N", "N", "N", "N", "N", "N", "B", "B", "N", "N", "B", "B", "N", "N", "N", "B", "B", "B", "N", "B", "B", "B", "B", "B", "N", "N", "N", "N", "N", "N", "B", "B", "B", "N", "B", "N", "B", "B", "N", "B", "N", "N", "N", "B", "B", "B", "B", "B", "N", "N", "N", "N", "N", "N", "B", "N", "Ca", "Ca", "Ca", "Ca", "Ca", "Si", "Si", "Si", "Si", "Ca", "Ca", "Ca", "Ca", "Ca", "Si", "Si", "Ca", "Ca", "Ca", "Ca", "Si", "Si", "Si", "Si", "Ca", "Ca"], "cartesian_positions_angstrom": [[-6.262, 5.587, -13.984], [-5.197, 1.98, -13.966], [-1.402, 0.943, -13.991], [-2.468, 4.557, -13.943], [-0.016, 3.279, -12.292], [-3.845, 6.879, -12.302], [-6.025, 1.263, -10.665], [-1.641, 5.276, -10.556], [-5.942, 5.21, -10.521], [-1.833, 1.362, -10.585], [-0.005, 6.861, -10.049], [-0.001, 0.197, -8.694], [-1.287, 4.425, -8.319], [-3.837, 4.454, -8.322], [-3.827, 0.876, -8.311], [-6.379, 4.422, -8.31], [-6.351, 0.949, -8.318], [-1.313, 0.946, -8.31], [-5.112, 0.222, -8.076], [-0.002, 3.756, -8.088], [-2.549, 0.217, -8.064], [-2.563, 3.77, -8.055], [-5.103, 3.767, -8.043], [0.001, 6.291, -7.056], [-5.111, 6.323, -7.067], [-2.551, 6.319, -7.064], [-0.002, 2.69, -7.034], [-6.416, 5.454, -7.064], [-3.832, 5.441, -7.065], [-1.274, 1.809, -7.055], [-6.395, 1.807, -7.059], [-5.105, 2.698, -7.01], [-1.246, 5.452, -7.063], [-2.563, 2.702, -7.012], [-3.832, 1.828, -7.032], [-7.666, 7.208, -5.796], [-6.378, 4.52, -5.745], [-3.833, 4.53, -5.743], [-1.28, 0.905, -5.75], [-6.389, 0.904, -5.752], [-1.283, 4.52, -5.744], [-3.835, 0.905, -5.741], [-7.663, 3.622, -5.734], [-5.119, 0.008, -5.734], [-2.551, 0.008, -5.732], [-2.555, 3.622, -5.719], [-5.109, 3.62, -5.717], [-7.666, 6.323, -4.474], [0.002, 2.707, -4.474], [-2.555, 6.324, -4.473], [-5.106, 2.705, -4.462], [-6.39, 1.802, -4.473], [-6.395, 5.423, -4.472], [-2.555, 2.706, -4.464], [-5.113, 6.325, -4.473], [-1.272, 1.802, -4.472], [-1.272, 5.424, -4.47], [-3.835, 5.427, -4.471], [-3.831, 1.807, -4.465], [-1.278, 4.517, -3.194], [-1.278, 0.903, -3.194], [-6.387, 4.517, -3.194], [-6.387, 0.903, -3.194], [-3.832, 4.517, -3.194], [-3.832, 0.903, -3.194], [0.0, 0.0, -3.194], [0.0, 3.613, -3.194], [-5.11, 0.0, -3.194], [-5.11, 3.613, -3.194], [-2.555, 0.0, -3.194], [-2.555, 3.613, -3.194], [0.0, 6.323, -1.916], [0.0, 2.71, -1.916], [-5.11, 6.323, -1.916], [-5.11, 2.71, -1.916], [-2.555, 6.323, -1.916], [-2.555, 2.71, -1.916], [-6.387, 1.807, -1.916], [-6.387, 5.42, -1.916], [-3.832, 1.807, -1.916], [-3.832, 5.42, -1.916], [-1.278, 1.807, -1.916], [-1.278, 5.42, -1.916], [-6.387, 0.903, -0.639], [-6.387, 4.517, -0.639], [-3.832, 0.903, -0.639], [-3.832, 4.517, -0.639], [-1.278, 0.903, -0.639], [-1.278, 4.517, -0.639], [-5.11, 3.613, -0.639], [-5.11, 7.227, -0.639], [-2.555, 3.613, -0.639], [-2.555, 7.227, -0.639], [0.0, 3.613, -0.639], [0.0, 7.227, -0.639], [-5.11, 2.71, 0.639], [-5.11, 6.323, 0.639], [-2.555, 2.71, 0.639], [-2.555, 6.323, 0.639], [-7.665, 2.71, 0.639], [-7.665, 6.323, 0.639], [-3.832, 5.42, 0.639], [-3.832, 1.807, 0.639], [-1.278, 5.42, 0.639], [-1.278, 1.807, 0.639], [-6.387, 5.42, 0.639], [-6.387, 1.807, 0.639], [-3.832, 4.517, 1.916], [-3.832, 0.903, 1.916], [-1.278, 4.517, 1.916], [-1.278, 0.903, 1.916], [-6.387, 4.517, 1.916], [-6.387, 0.903, 1.916], [-2.555, 0.0, 1.916], [-2.555, 3.613, 1.916], [0.0, 0.0, 1.916], [0.0, 3.613, 1.916], [-5.11, 0.0, 1.916], [-5.11, 3.613, 1.916], [-2.555, 6.323, 3.194], [-2.555, 2.71, 3.194], [0.0, 6.323, 3.194], [0.0, 2.71, 3.194], [-5.11, 6.323, 3.194], [-5.11, 2.71, 3.194], [-1.278, 1.807, 3.194], [-1.278, 5.42, 3.194], [-6.387, 1.807, 3.194], [-6.387, 5.42, 3.194], [-3.832, 1.807, 3.194], [-3.832, 5.42, 3.194], [-2.553, 0.005, 4.467], [-2.559, 3.613, 4.466], [-0.003, 3.616, 4.466], [-5.116, -0.0, 4.472], [-5.109, 3.614, 4.467], [-3.837, 0.902, 4.467], [-1.274, 0.904, 4.473], [-3.833, 4.525, 4.474], [-6.386, 4.515, 4.468], [-1.284, 4.517, 4.468], [-6.388, 0.908, 4.475], [0.003, -0.005, 4.477], [-3.836, 1.811, 5.738], [-2.555, 6.332, 5.748], [-2.563, 2.71, 5.742], [-3.833, 5.432, 5.754], [-6.396, 5.423, 5.747], [-0.001, 2.707, 5.742], [-5.107, 2.712, 5.744], [-5.114, 6.325, 5.757], [-1.273, 5.426, 5.744], [-1.278, 1.808, 5.752], [-6.39, 1.808, 5.754], [-0.0, 6.32, 5.744], [-2.56, 3.628, 6.993], [-0.001, 3.619, 7.002], [-5.126, 0.025, 7.008], [-2.546, 0.02, 7.007], [-5.107, 3.624, 7.002], [-3.835, 0.912, 7.02], [-1.287, 4.511, 7.005], [-6.378, 4.512, 7.02], [-3.837, 4.542, 7.034], [-6.397, 0.909, 7.03], [-1.276, 0.912, 7.029], [-0.004, 7.204, 7.07], [-3.83, 1.834, 8.314], [-6.431, 5.46, 8.33], [-2.565, 2.712, 8.303], [-1.241, 5.452, 8.32], [-0.002, 2.705, 8.312], [-6.402, 1.816, 8.329], [-1.27, 1.81, 8.342], [-5.105, 2.707, 8.301], [-3.838, 5.466, 8.344], [-2.543, 6.326, 8.326], [-7.667, 6.266, 8.279], [-5.13, 6.341, 8.348], [-2.539, 0.206, 9.334], [-2.563, 3.802, 9.327], [-7.67, 3.766, 9.371], [-5.123, 0.253, 9.357], [-5.115, 3.781, 9.343], [-1.289, 4.449, 9.582], [-1.312, 0.948, 9.61], [-3.818, 0.861, 9.611], [-6.358, 0.981, 9.612], [-3.842, 4.474, 9.594], [-6.387, 4.428, 9.649], [-7.662, 0.346, 10.134], [-7.623, 7.055, 11.468], [-5.357, 5.776, 11.704], [-6.334, 2.003, 11.857], [-2.232, 1.096, 11.866], [-1.096, 5.003, 11.877], [-7.57, 7.095, 13.84], [-4.607, 0.701, 13.859], [-2.946, 6.227, 13.846], [-0.828, 2.714, 13.895], [-6.653, 4.254, 13.929], [-3.758, 3.474, 14.113], [-6.218, 2.16, 16.021], [-1.291, 4.792, 16.004], [-2.35, 1.112, 15.982], [-5.169, 5.828, 16.005], [-3.755, 3.463, 17.62], [-7.595, 7.081, 17.66], [-6.197, 4.752, 19.304], [-5.141, 1.145, 19.311], [-2.38, 5.778, 19.307], [-1.326, 2.172, 19.302], [-0.806, 4.277, 21.401], [-4.639, 6.253, 21.406], [-6.714, 2.647, 21.404], [-2.884, 0.667, 21.407], [-3.762, 3.462, 21.411], [-7.593, 7.073, 21.382]]}}], "notes_on_the_results": {"notes": ["the search could add or remove atoms at the chemical potentials given, as if from a reservoir, and the interface energy includes what that gained; had the two crystals been their only source, with pure elements left over, the same cells would give 2.83 J/m², or less if those elements reacted in turn"]}, "run_times": ["structure search with the learned potential PET-MAD (218 atoms): 1,491 s on 16 vCPUs (AMD EPYC).", "r²SCAN relaxation in our DFT code (218 atoms): 800 s on 16 vCPUs (Intel Xeon).", "r²SCAN single point in our DFT code (218 atoms): 710 s on 16 vCPUs (Intel Xeon)."]}